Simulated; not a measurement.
{"formula": "KCeMgBr6", "space_group": "P-31c", "property": "Bader charges", "method": {"name": "r²SCAN+U (U = 1 eV on Ce), with Bader's analysis of the density", "program": "our DFT code", "known_error": "In our tests on over 100 crystals, our DFT code's and VASP's mean charges of an element differed by 0.01 e in the median, and by about 0.3 e at most, in perchlorates, where our DFT code's match a calculation with all the electrons."}, "notes": ["A Bader charge is not an oxidation state: in a salt it's usually smaller, and in an alloy it also counts how the atoms share the space.", "Our own script averages the atoms' charges, and gives any maximum of the density on a bond between two like atoms of a non-metal or metalloid to those atoms.", "The remaining notes are on the crystal's structure and ground state.", "In our tests on UO₂, CeO₂ and CeF₃, the gap in r²SCAN+U was about 1 to 3 eV too narrow (against the measured gaps in Chen and Kaltsoyannis, J. Phys. Chem. C 126, 11426, 2022; Lukens et al., Chemical Science, 2023; and Itoh et al., Journal of Luminescence, 2009).", "r²SCAN+U can choose the wrong magnetic order, or give one to a crystal that really has none."], "caution": "The crystal's structure or ground state is in some doubt; see the notes after the results.", "structure": {"cell": {"a": 7.28, "c": 14.119}, "sites": [["K", "2b", 0, 0, 0], ["Ce", "2c", "1/3", "2/3", 0.25], ["Mg", "2d", "2/3", "1/3", 0.25], ["Br", "12i", 0.0241, 0.3778, 0.6376]], "relaxed_in": "r²SCAN+U (U = 1 eV on Ce)", "starting_structure": "a calculated one from the Alexandria database"}, "values": {"mean_charges_e": {"K": 0.87, "Ce": 2.01, "Mg": 1.72, "Br": -0.77}, "mean_basin_volumes_Å3": {"K": 23.2, "Ce": 21.2, "Mg": 6.1, "Br": 43.7}}, "ground_state": {"method": "r²SCAN+U", "program": "our DFT code", "energy_above_hull_meV_per_atom": 31, "magnetic_order": "ferromagnetic", "kind_of_order_is_decided_in_this_method": false}, "notes_on_the_results": {"notes": ["The basins leave out 3% of the cell, where the density is under 0.001 electrons per bohr³.", "The remaining notes are on the crystal's structure and ground state.", "The magnetic order is undecided, since the lowest states are too close to rank with confidence. The spins lie 7.3 Å or more apart and hardly couple, so they would be paramagnetic at all but the lowest temperatures."]}, "run_times": {"this_property": ["Our DFT code, r²SCAN+U single point with Bader charges (18 atoms, 75 k-points, spin-polarised): 59 s on 16 vCPUs (Intel Xeon)."]}}